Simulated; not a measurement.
{"formula": "RbBaAsS4", "space_group": "P2_1/m", "property": "orbital make-up of the electronic states", "method": {"name": "r²SCAN+rVV10, with Löwdin's projections of the states", "program": "our DFT code", "known_error": "In our tests on 61 crystals, our DFT code and VASP agreed within 0.05 eV on a centre and 1 point on a share nine times in ten, but another choice of orbitals often changes a share by 10 to 60% of itself, and typically moves a centre by 0.1 eV, or by 0.3 for an early metal's d and 0.7 for a metal's p."}, "notes": ["Our DFT code projects the states on free atoms' orbitals, made orthogonal by Löwdin's method, and our own script averages over energy, so counts and shares are approximate.", "A shell's centre is the mean energy of the middle 80% of its filled states, over all its element's atoms, and its marks are the means around their 10% and 90% points. Its count includes its share of the bonds, so a formally empty shell has one too.", "Energies are from the valence-band top, and states are counted down to −17 eV. A shell may have gaps between its marks, so its centre is a mean and needn't be a level. Weight in a distant band can pull a mark far out, and the centre too.", "The shares of the highest filled and the lowest empty state are means over any states that are degenerate with them. Those within 0.3 eV can differ, since a flatter band nearby can outweigh that state.", "The rest of the states lies in shells that aren't named, such as most elements' outer s, or in no orbital, as between the atoms. Most metals' empty p shells aren't projected on, so their neighbours' counts and shares take in part of that weight.", "The empty d shell of Ba is projected on for the shares, and not for the counts.", "The d shell of Ba is wide enough to take in part of the neighbours' states, so its weight in the filled states can be too high.", "These states are calculated without spin–orbit coupling, which would split Ba 5p and Rb 4p.", "The remaining notes are on the crystal's structure and ground state.", "The gap in r²SCAN+rVV10 is typically 20 to 30% too narrow, by our tests."], "structure": {"cell": {"a": 6.714, "b": 6.849, "c": 9.3, "beta": 108.32}, "sites": [["Rb", "2e", 0.1904, 0.25, 0.4189], ["Ba", "2e", 0.2811, 0.25, 0.9633], ["As", "2e", 0.6836, 0.25, 0.7862], ["S", "2e", 0.8379, 0.25, 0.0332], ["S", "2e", 0.9042, 0.25, 0.6615], ["S", "4f", 0.517, 0.0039, 0.2627]], "relaxed_in": "r²SCAN+rVV10", "starting_structure": "a calculated one from the Alexandria database"}, "values": {"filled_shells": {"Rb 4p": {"electrons_per_atom": 6.0, "centre_eV": -9.97, "lower_mark_eV": -10.0, "upper_mark_eV": -9.9}, "Ba 5p": {"electrons_per_atom": 6.0, "centre_eV": -11.76, "lower_mark_eV": -12.6, "upper_mark_eV": -11.2}, "As 4s": {"electrons_per_atom": 1.4, "centre_eV": -12.82, "lower_mark_eV": -15.2, "upper_mark_eV": -7.8}, "As 4p": {"electrons_per_atom": 2.8, "centre_eV": null, "lower_mark_eV": null, "upper_mark_eV": -3.9}, "S 3p": {"electrons_per_atom": 4.8, "centre_eV": -1.66, "lower_mark_eV": -4.8, "upper_mark_eV": -0.5}}, "shares_within_0.3_eV_of_the_valence_band_top_percent": {"S 3p": 95, "Ba 5d": 3, "the rest": 2}, "shares_within_0.3_eV_of_the_conduction_band_bottom_percent": {"S 3p": 54, "As 4s": 27, "Ba 5d": 5, "As 4p": 1, "the rest": 13}, "shares_of_the_highest_filled_state_percent": {"S 3p": 97, "Ba 5d": 1, "the rest": 2}, "shares_of_the_lowest_empty_state_percent": {"S 3p": 53, "As 4s": 29, "Ba 5d": 7, "the rest": 11}}, "ground_state": {"method": "r²SCAN+rVV10", "program": "our DFT code", "energy_above_hull_meV_per_atom": 0, "magnetic_order": "none"}, "notes_on_the_results": {"notes": ["Part of As 4p lies far down, among the s bands, which pull its lower mark down to −12.5 eV, and can pull its centre too, which comes out at −6.65 eV, so neither is given as a value.", "The highest energy at which Rb 4p holds most of the states is −9.86 eV, and the next band begins 1.50 eV above that. The highest energy at which Ba 5p holds most of the states is −11.16 eV, and the next band begins 1.05 eV above that."]}, "run_times": {"this_property": ["Our DFT code, r²SCAN+rVV10 single point with density of states, 2 runs (14 atoms, 48 k-points, 504-point k-mesh for the density of states): 53 to 88 s each on 16 vCPUs (Intel Xeon).", "Of these, the runs added for the analysis of the shells (methods run: r²SCAN+rVV10) used 14 vCPU-minutes.", "Of these, the runs added for the analysis of the band edges (methods run: r²SCAN+rVV10) used 23 vCPU-minutes.", "A calculation may also rest on runs that weren't added for it."]}}